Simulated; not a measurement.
{"formula": "Sc2Ga9Al", "space_group": "P4/mmm", "property": "Bader charges", "method": {"name": "r²SCAN, with Bader's analysis of the density", "program": "our DFT code", "known_error": "In our tests on over 100 crystals, our DFT code's and VASP's mean charges of an element differed by 0.01 e in the median, and by about 0.3 e at most, in perchlorates, where our DFT code's match a calculation with all the electrons."}, "notes": ["Sites are numbered by element in the order of the structure's list, and are given only where an element's atoms differ by 0.05 e or more.", "A Bader charge is not an oxidation state: in a salt it's usually smaller, and in an alloy it also counts how the atoms share the space.", "Our own script averages the atoms' charges, and gives any maximum of the density on a bond between two like atoms of a non-metal or metalloid to those atoms.", "Electrons between the atoms, as in an electride, count as an atom's unless the density has a maximum there."], "structure": {"cell": {"a": 4.066, "c": 12.377}, "sites": [["Sc", "2g", 0, 0, 0.3367], ["Ga", "1c", 0.5, 0.5, 0], ["Ga", "2e", 0, 0.5, 0.5], ["Ga", "2h", 0.5, 0.5, 0.3345], ["Ga", "4i", 0, 0.5, 0.1637], ["Al", "1a", 0, 0, 0]], "relaxed_in": "r²SCAN", "starting_structure": "a calculated one from the Alexandria database"}, "values": {"mean_charges_e": {"Sc": 1.42, "Ga": -0.4, "Al": 0.74}, "charges_of_unlike_sites_e": {"Ga1": -0.24, "Ga2": -0.49, "Ga3": -0.5, "Ga4": -0.34}, "mean_basin_volumes_Å3": {"Sc": 11.4, "Ga": 18.7, "Al": 13.4}}, "ground_state": {"method": "r²SCAN", "program": "our DFT code", "energy_above_hull_meV_per_atom": 74, "magnetic_order": "none"}, "run_times": {"this_property": ["Our DFT code, r²SCAN single point with Bader charges (12 atoms, 432 k-points): 29 s on 4 vCPUs (AMD EPYC)."]}}